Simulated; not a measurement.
{"formula": "Ba2CuTeO6", "space_group": "P-1", "property": "relaxed structure and ground state", "method": {"name": "r²SCAN", "program": "dft", "spin_orbit_shift_from": {"band gap": "r²SCAN+SOC", "formation energy": "r²SCAN+SOC"}, "in_general": "The crystal is relaxed with density functional theory in a plane-wave PAW code, using r²SCAN, a meta-GGA functional, with spin. DFT starts from a learned potential's guess (PET-MAD or PET-OMat) where that lies near the starting structure, and from the starting structure too where the guess goes far. A few collinear magnetic orders are tried wherever a moment survives, and the relaxation keeps the starting symmetry unless such an order lowers it. All this is at 0 K, for perfectly ordered crystals, without zero-point energy, spin–orbit coupling, a Hubbard U or long-range dispersion forces."}, "values": {"volume_Å3_per_atom": 14.23, "density_g_per_cm3": 6.55, "formation_energy_eV_per_atom": -2.005, "cohesive_energy_eV_per_atom": 4.73, "band_gap_eV": 1.19, "least_direct_gap_eV": 1.24, "formation_energy_with_spin_orbit_eV_per_atom": -1.999, "band_gap_with_spin_orbit_eV": 1.18, "magnetic_order": "antiferromagnetic", "net_spin_moment_μB_per_formula_unit": 0.0, "largest_atomic_spin_moment_μB": 0.64}, "structure": {"cell": {"a": 5.722, "b": 5.878, "c": 10.138, "alpha": 74.19, "beta": 88.72, "gamma": 61.06}, "sites": [["Ba", "2i", 0.1278, 0.7388, 0.3772], ["Ba", "2i", 0.2929, 0.4345, 0.8517], ["Cu", "2i", 0.3962, 0.1837, 0.2152], ["Te", "1a", 0, 0, 0], ["Te", "1f", 0.5, 0, 0.5], ["O", "2i", 0.1547, 0.6386, 0.1251], ["O", "2i", 0.1622, 0.0957, 0.1268], ["O", "2i", 0.1665, 0.1998, 0.3757], ["O", "2i", 0.328, 0.8826, 0.9105], ["O", "2i", 0.3709, 0.2756, 0.5931], ["O", "2i", 0.3798, 0.7963, 0.6418]], "relaxed_in": "r²SCAN", "starting_structure": "a calculated one from the Open Quantum Materials Database", "before_relaxation": {"space_group": "C2/m", "cell": {"a": 10.242, "b": 5.714, "c": 10.159, "beta": 108.12}, "sites": [["Ba", "4i", 0.1287, 0, 0.3735], ["Ba", "4i", 0.2848, 0, 0.8555], ["Cu", "4i", 0.4066, 0, 0.2169], ["Te", "2a", 0, 0, 0], ["Te", "2d", 0, 0.5, 0.5], ["O", "4i", 0.1859, 0, 0.1251], ["O", "4i", 0.3626, 0, 0.5949], ["O", "8j", 0.0502, 0.2431, 0.8876], ["O", "8j", 0.1046, 0.2678, 0.6326]]}}, "notes_on_the_results": {"notes": ["Relaxed Ba₂CuTeO₆: space group P-1, 20 atoms in the primitive cell, 14.23 Å³ per atom, 6.55 g/cm³", "The crystal began in space group C2/m with 20 atoms in the primitive cell, and lost some of that symmetry.", "Neighbours: Ba1 has 11 O at 2.71 to 3.24 Å [1 more O at 3.38 Å]. Ba2 has 12 O at 2.79 to 3.26 Å [distorted BaO₁₂ cuboctahedron]. Cu has 6 O (5 at 1.96 to 2.25 and 1 at 2.57 Å) [CuO₆ octahedron, uneven bonds, angles 70 to 100°]. Te1 and Te2 have 6 O at 1.92 to 1.96 Å [TeO₆ octahedron, angles 84 to 96°]. O1, O3 and O6 have 1 Te at 1.92 to 1.95 Å, 1 Cu at 2.02 to 2.25 Å (Te–O–Cu 87 to 162°) and 4 Ba at 2.76 to 3.25 Å. O2 has 1 Te at 1.95 Å, 1 Cu at 1.96 Å (Te–O–Cu 164°) and 4 Ba at 2.79 to 3.26 Å. O4 has 1 Te at 1.96 Å, 1 Cu at 1.96 Å (Te–O–Cu 168°) and 3 Ba (1 at 2.80, 1 at 2.95 and 1 at 3.04 Å). O5 has 1 Te at 1.92 Å, 1 Cu at 2.57 Å and 4 Ba at 2.71 to 2.97 Å. The shortest Cu–Te distance is 2.76 Å, Ba–Cu 3.41 Å, Ba–Te 3.51 Å and Ba–Ba 3.88 Å.", "DFT ends in this structure both from the starting structure and from a learned potential's guess.", "Formation energy: −2.005 eV per atom, from bcc Ba (space group Im-3m), fcc Cu (space group Fm-3m), trigonal Te (space group P3_121) and O₂ molecules.", "Magnetism: antiferromagnetic, with no net moment. Spins are opposed in all of the Cu–Cu pairs at 5.25 Å and in none at 5.40 Å. The spins form alternating (1 0 −2) layers, 3.7 Å apart. The moments within atomic spheres, whose radii are about 0.4 of each atom's shortest bond and so grow with it, are Cu ±0.64, O4 ±0.03, O2 ±0.03, O6 ±0.09, O3 ±0.09 μB.", "This is the lowest state found from 13 collinear starts. On the structure to which parallel spins first relaxed, rougher runs with fewer k-points give the states these energies in meV per Cu, by the share of Cu–Cu pairs that are opposed: this order (all at 5.30 Å, half at 5.38 Å and all at 5.50 Å), −13.3; all at 5.30 Å, half at 5.38 Å and none at 5.50 Å, −9.0; none at 5.30 Å, half at 5.38 Å and all at 5.50 Å, −8.5; all at 5.30 Å, all at 5.38 Å and all at 5.50 Å, −5.1; parallel, 0. With each relaxed and with the full k-points, this state lies 10.1 meV per Cu below parallel spins. The list leaves out further states, from −4.4 up.", "Parallel spins gain 12.1 meV per Cu by a distortion that changes the crystal's symmetry, to which an opposed order led, and the comparison allows for that.", "Band gap (r²SCAN): 1.19 eV, indirect. The least direct gap is 1.24 eV. That is in the zone of the magnetic cell, which is twice as large as the crystal's primitive cell and folds its bands.", "Band gap in r²SCAN, with spin–orbit coupling: 1.18 eV, against 1.19 eV without it.", "Spin moments in μB with the coupling (and without it, on the same k-mesh), given without their signs, and started from the ground state's own along c: Cu 0.64 (0.64). Orbital moments aren't counted.", "In r²SCAN the coupling raises the formation energy by 0.006 eV per atom, to −1.999."]}, "run_times": {"this_calculation": ["r²SCAN single point, 3 runs (20 atoms): from 9 s (50 k-points, light settings) to 14 s (32 k-points, spin-polarised) on 4 vCPUs (AMD EPYC), summing to 37 s.", "r²SCAN single point, 27 runs (spin-polarised): from 5 s (20 atoms, 50 k-points, light settings) to 76 s (40 atoms, 96 k-points) on 16 vCPUs (AMD EPYC), summing to 8.0 min.", "r²SCAN relaxation, 3 runs (spin-polarised): from 14 s (20 atoms, 32 k-points, 6 steps) to 2.4 min (40 atoms, 96 k-points, 10 steps) on 16 vCPUs (AMD EPYC), summing to 3.0 min.", "r²SCAN single point with band energies, 3 runs (40 atoms, 96 k-points, spin-polarised): from 57 s (bands at 15 k-points) to 88 s (bands at 53 k-points) on 16 vCPUs (AMD EPYC), summing to 3.5 min.", "r²SCAN+SOC single point with band energies (40 atoms, 12 k-points, bands at 13 k-points): 6.1 min on 16 vCPUs (AMD EPYC).", "Together these used 5.5 vCPU-hours."]}}